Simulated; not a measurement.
{"defect": "interstitial H", "place": "0.6 Å into the amorphous SiO₂ from interface 1, strained Si₀.₅Ge₀.₅(001) under SiO₂", "stack": "SiO₂ on strained Si₀.₅Ge₀.₅(001)", "series": ["interstitial H in a stack of SiO₂ on strained Si₀.₅Ge₀.₅(001), by its depth at interface 1, strained Si₀.₅Ge₀.₅(001) under SiO₂"], "model": "The clean cell has 208 atoms and is 10.9 × 10.9 Å in the plane. It repeats 18 Å of Si₀.₅Ge₀.₅ and 12 Å of amorphous SiO₂, with no vacuum. In the plane the Si₀.₅Ge₀.₅ has r²SCAN's lattice constant of Si (a = 5.444 Å). The alloy is ordered, but its atoms that bond to the film's anions are all Si, and so are those that bear H. Its band edges are those of a 16-atom cell, which in r²SCAN lay within 0.06 eV (about 10% of the gap) of the mean of six random 64-atom ones. The film is one small, fully bonded network of about 2.2 g/cm³, which stands in for the glass. The channel's atoms with one, two and three bonds to O number 2, 5 and 2 at interface 1, and 2, 5 and 0 at interface 2. The cell has the bonds of a model of SiO₂ on Si(001). That is one of 48 networks that were annealed by switching bonds under a model of springs, with six H atoms on chosen sorts of site. The learned potential PET-MAD relaxed the lowest, and r²SCAN chose among eight for a low energy, a clean gap, a small field in the channel and a usual density. The cell was aged until 47 anneals and pushes with PET-MAD proposed nothing that r²SCAN put 0.01 eV lower. r²SCAN then relaxed its atoms and its period. A real interface has many local structures, and this is only one. The disorder of so small a cell leaves a built-in field of about 0.5 V/nm in the film, in HSE06, which shifts its levels with depth.", "method": "Plane-wave PAW DFT in our DFT code, with waves that fade out about a cutoff of 510 eV and end at 561, the one k-point (¼, ¼, ¼) and 0.01 eV of Gaussian smearing. The meta-GGA r²SCAN and the screened hybrid HSE06 each relaxed all the atoms, at a fixed lattice. The learned potential PET-MAD, which knows no charge, relaxed 74 starts near this site and proposed 30 forms. Rough neutral single points, and then the relaxed states' orbitals, suggested which charges could be stable with the Fermi level between about -1.6 and 2.5 eV on HSE06's scale below. No charge past ±4 was tried, nor past ±2 in a cell that differs from the clean one only by an O atom or an added H. r²SCAN relaxed the likeliest forms, and some that were built by rule, with the charge +1, 0 or −1. In each charge that it held, it also relaxed any new form among the lowest two that another learned potential found from those forms and 32 or more distortions. That search had two rounds, whose starts and forms are counted together, repeats included. The second had more and other distortions, and handed up to twice as many forms to r²SCAN. HSE06 relaxed the lowest of them and further starts, with the charge +1, 0 or −1. Each charge's lowest state was then solved again, in every functional, with a free spin and a search for lower electronic states. A charge counts only if it stays at the defect. Its periodic images are removed by this study's own solution of Komsa and Pasquarello's model, with a Gaussian charge and a fitted dipole between layers of calculated permittivity, lined up at the far atoms. As a check, HSE06 relaxed each state again in a cell of twice the area, without that search. A layer's band edges are calculated apart, in the same functional on a k-mesh, and lined up by the potential at its inner atoms. They are the bulk material's, and lack a thin layer's confinement, though a monolayer's are those of the lone sheet. A crystal's have r²SCAN's shift from spin–orbit coupling, which nothing else has, and a glass's lie in the tails of its bands. No energy has vibrations or temperature.", "known_errors": "Against 10 measured levels of dangling bonds at Si and SiC under SiO₂, HSE06 was 0.58 eV off on average (28% of the gap). That failed our check, as it did no better between like cases than predicting no change. On Si its +1/0 levels were on average 0.31 eV too low (28%), and its 0/−1 levels 0.13 eV too high (12%). On SiC those of a C adatom over a second-layer C, which may not be the measured centre, were 2.01 eV too high (62%). Against 46 measured levels of main-group defects in bulk crystals, placed in the middle of such stacks' channels, HSE06 gave a value for 43, and was 0.13 eV off on average (7% of the gap). That missed our marks, but beat predicting no change between like cases. Against 24 measured levels of transition metals placed likewise, HSE06 was 0.18 eV off on average (13% of the gap). That passed our check. Against 9 measured levels in insulators, which are less surely assigned, HSE06 gave a value for 7, and was 0.54 eV off on average (8% of the insulator's calculated gap), mostly too low. That missed our marks, but beat predicting no change between like cases. Against 36 measured valence offsets at insulators, HSE06 was 0.73 eV off on average (36% of their size), mostly too low. That missed our marks, but beat predicting no change between like cases. HSE06's isotropic hyperfine couplings were a median of 22% from 9 measured ones. That missed our marks, but beat predicting no change between like cases. This stack's HSE06 barrier for electrons from Si₀.₅Ge₀.₅ into amorphous SiO₂, as a mean over its interfaces, is 0.70 eV (23%) under one laboratory's measurement. A 4×4 k-mesh moved r²SCAN's formation energies of seven defects by up to 0.03 eV (about 1%) in a stack on Si that is 12 Å wide, and a Si vacancy's by 0.18 eV (about 5%) in one of 11 Å. The search for forms had one round unless the method says two, and it can miss a lower one, above all in a glass. After one round, a harder search put some charge over 0.1 eV lower in r²SCAN in 18 of 70 random defects, by 0.55 eV on average (19% of those formation energies) and up to 1.3. After two, a third round did so in 8 of 50 others, by 0.47 eV on average (23% of those formation energies) and up to 1.0. A state with fewer than two unpaired electrons had our DFT code's light search for lower electronic states, and its standard one lowered none of 180 such states. In 139 defects, VASP's r²SCAN levels on the same structures differed by 0.02 eV on average (0.8% of the first layer's HSE06 gap).", "notes": ["In HSE06's charge 0 and −1 the defect's rebonding has left Ge93 short of a bond, about 5 Å away and 2.1 Å into the Si₀.₅Ge₀.₅ from interface 1, strained Si₀.₅Ge₀.₅(001) under SiO₂. In charge 0 an unpaired electron is centred there. A carrier on such an atom counts as staying at the defect, but the place given and the model of the images don't follow it there. ", "The defect may have further levels in its own layer's wider gap, since a charge whose orbital lies in the bands of Si₀.₅Ge₀.₅ can't be kept on it here."], "conventions": "Edges, levels and orbitals count from each functional's own valence edge of Si₀.₅Ge₀.₅, where that layer comes nearest to the defect. A formation energy has the Fermi level there, and exchanges atoms with H₂ molecules. Atoms keep their numbers in the clean stack. The near atoms' places count from the defect's centre, with z across the layers. Each is at its periodic image nearest that, so a bond may cross the cell's edge. An IAO charge is an atom's charge in our DFT code's intrinsic atomic orbitals. A distortion includes any shift of whole layers against each other, which so small a cell can exaggerate.", "band_edges_eV": {"HSE06": {"Si₀.₅Ge₀.₅": {"valence": 0.0, "conduction": 0.74}, "amorphous SiO₂": {"valence": -4.03, "conduction": 3.45}}, "HISS": {"Si₀.₅Ge₀.₅": {"valence": 0.0, "conduction": 0.98}, "amorphous SiO₂": {"valence": -4.57, "conduction": 3.98}}, "TASK": {"Si₀.₅Ge₀.₅": {"valence": 0.0, "conduction": 0.72}, "amorphous SiO₂": {"valence": -3.84, "conduction": 4.66}}, "r²SCAN": {"Si₀.₅Ge₀.₅": {"valence": 0.0, "conduction": 0.42}, "amorphous SiO₂": {"valence": -3.41, "conduction": 2.95}}, "G₀W₀ from HSE06, in the bulk crystal, on HSE06's scale, with no like correction to the defect's levels": {"known_error": "G₀W₀'s edges aren't shown to be better than the hybrids'. It has no vertex terms or vibrations, its gap of Si is 1.41 eV, or 26% over the 1.12 measured at room temperature, and a start from r²SCAN made seven crystals' gaps 6 to 15% narrower.", "Si₀.₅Ge₀.₅": {"valence": -0.55, "conduction": 0.43}}}, "lowest held charges as the Fermi level rises through the gap of Si₀.₅Ge₀.₅": {"HSE06": ["+1", "−1"], "HISS": ["+1", "−1"], "TASK": ["−1"], "r²SCAN": ["−1"]}, "charge_transition_levels": [{"charges": "+1/0", "eV": {"HSE06": 0.27, "HISS": 0.43, "TASK": -0.08, "r²SCAN": 0.0}, "against Si₀.₅Ge₀.₅": {"in the gap": ["HSE06", "HISS", "r²SCAN"], "under the valence edge": ["TASK"]}, "in_HSE06": {"both_charges_can_be_the_lowest": false, "mass_weighted_distortion_angstrom_root_u": 6.4, "note": "The two charges differ in their bonds, so the distortion and any relaxation energy include that rebonding, which may have a barrier.", "from the edges of Si₀.₅Ge₀.₅, eV": {"over_valence": 0.27, "under_conduction": 0.47}, "from the edges of amorphous SiO₂, eV": {"over_valence": 4.29, "under_conduction": 3.18}, "eV in a cell of twice the area": 0.18}}, {"charges": "+1/−1", "eV": {"HSE06": 0.18, "HISS": 0.4, "TASK": -0.06, "r²SCAN": -0.05}, "against Si₀.₅Ge₀.₅": {"in the gap": ["HSE06", "HISS"], "under the valence edge": ["TASK", "r²SCAN"]}, "in_HSE06": {"both_charges_can_be_the_lowest": true, "mass_weighted_distortion_angstrom_root_u": 7.8, "note": "The two charges differ in their bonds, so the distortion and any relaxation energy include that rebonding, which may have a barrier.", "from the edges of Si₀.₅Ge₀.₅, eV": {"over_valence": 0.18, "under_conduction": 0.56}, "from the edges of amorphous SiO₂, eV": {"over_valence": 4.2, "under_conduction": 3.27}, "eV in a cell of twice the area": 0.18}}, {"charges": "0/−1", "eV": {"HSE06": 0.09, "HISS": 0.36, "TASK": -0.05, "r²SCAN": -0.1}, "against Si₀.₅Ge₀.₅": {"in the gap": ["HSE06", "HISS"], "under the valence edge": ["TASK", "r²SCAN"]}, "in_HSE06": {"both_charges_can_be_the_lowest": false, "mass_weighted_distortion_angstrom_root_u": 3.7, "from the edges of Si₀.₅Ge₀.₅, eV": {"over_valence": 0.09, "under_conduction": 0.65}, "from the edges of amorphous SiO₂, eV": {"over_valence": 4.11, "under_conduction": 3.36}, "at the fixed atoms of charge 0": {"vertical_level_eV": 0.48, "relaxation_energy_eV": 0.39}, "eV in a cell of twice the area": 0.19}}], "U = E(q+1) + E(q−1) − 2E(q), in eV, by q": {"0": {"HSE06": -0.18, "HISS": -0.07, "TASK": 0.03, "r²SCAN": -0.1}}, "charge_states": [{"charge": "+1", "formation_energy_eV": {"HSE06": 1.11, "HISS": 0.97, "r²SCAN": 1.29}, "in_HSE06": {"net_spin_moment_mu_B": 0, "atoms": [{"atom": "H209", "bonds_angstrom": {"Si105": 1.599, "Si100": 1.611}, "bond_angles_degrees": [124.7], "iao_charge": -0.13}, {"atom": "Si100", "bonds_angstrom": {"H106": 1.482, "H209": 1.611, "Si92": 2.315, "Ge93": 2.371}, "bond_angles_degrees": [89.2, 92.9, 112.9, 117.5, 119.5, 119.7], "iao_charge": 0.34, "iao_charge_in_the_clean_stack": 0.06}, {"atom": "Si105", "bonds_angstrom": {"H209": 1.599, "O200": 1.615, "O174": 1.619, "Ge103": 2.358}, "bond_angles_degrees": [97.4, 102.8, 105.5, 109.0, 110.2, 127.9], "iao_charge": 1.25, "iao_charge_in_the_clean_stack": 1.06}], "new_bonds_angstrom": {"Si100–H209": 1.61, "Si105–H209": 1.6}, "broken_bonds_angstrom": {"Si100–Si105": 2.84}, "largest_move_of_a_host_atom_angstrom": {"within 5 Å": 0.29, "beyond": 0.21}, "included_correction_for_periodic_images_eV": 0.06, "near_atoms_angstrom": {"H106": [0.81, 1.18, -0.73], "H209": [1.88, -0.78, -0.54], "Si100": [1.6, 0.34, -1.66], "O190": [-1.16, -2.17, -0.09], "Si131": [-2.51, -1.71, 0.66], "Si99": [-0.45, -2.82, -1.41], "Si92": [0.46, -1.24, -2.91], "O204": [-2.08, -1.21, 2.12], "O196": [-3.17, -0.45, -0.12], "O192": [-1.54, 1.43, 2.46], "O197": [-1.93, 2.72, 0.25], "Si105": [3.26, -0.97, 0.24], "O107": [-1.17, 2.35, -2.2], "O200": [2.72, -1.96, 1.39], "O174": [3.52, 0.5, 0.88], "Si134": [-2.2, 0.09, 3.09], "Si89": [-2.23, 1.34, -2.94], "Ge93": [3.42, 1.51, -2.64], "Ge103": [4.75, -2.26, -1.06]}}, "change of HSE06's formation energy in a cell of twice the area, eV": 0.01, "higher_forms_without_the_electronic_search": {"HSE06": [{"eV_higher": 0.07, "net_spin_moment_mu_B": 0, "new_bonds_angstrom": {"O200–H209": 0.98}}], "r²SCAN": [{"eV_higher": 0.18, "net_spin_moment_mu_B": 0, "new_bonds_angstrom": {"O200–H209": 0.99}}, {"eV_higher": 0.21, "net_spin_moment_mu_B": 0, "new_bonds_angstrom": {"Ge93–H106": 1.7, "Si100–H209": 1.49}, "broken_bonds_angstrom": {"Ge93–Si100": 3.23}}]}}, {"charge": "0", "formation_energy_eV": {"HSE06": 1.38, "HISS": 1.4, "r²SCAN": 1.29}, "in_HSE06": {"net_spin_moment_mu_B": 1, "atoms": [{"atom": "H209", "bonds_angstrom": {"Si100": 1.493}, "iao_charge": -0.09}, {"atom": "Ge93", "bonds_angstrom": {"Si87": 2.37, "Si101": 2.393, "Ge82": 2.422}, "bond_angles_degrees": [105.4, 109.3, 116.6], "iao_charge": -0.15, "iao_charge_in_the_clean_stack": -0.16}, {"atom": "Si100", "bonds_angstrom": {"H106": 1.484, "H209": 1.493, "Si105": 2.331, "Si92": 2.334}, "bond_angles_degrees": [104.1, 104.2, 106.4, 110.4, 110.9, 119.5], "iao_charge": 0.14, "iao_charge_in_the_clean_stack": 0.06}], "new_bonds_angstrom": {"Si100–H209": 1.49}, "broken_bonds_angstrom": {"Ge93–Si100": 3.2}, "largest_move_of_a_host_atom_angstrom": {"within 5 Å": 0.77, "beyond": 0.1}, "hirshfeld_spins": {"Ge93": 0.45}, "hyperfine_couplings_MHz": [{"atom": "Ge93", "isotope": "Ge-73", "isotropic": -99.7, "principal_values": [-150.1, -74.8, -74.1]}, {"atom": "H209", "isotope": "H-1", "isotropic": 72.7, "principal_values": [71.7, 71.9, 74.3]}, {"atom": "Si94", "isotope": "Si-29", "isotropic": -34.6, "principal_values": [-44.9, -30.1, -28.7]}, {"atom": "Si78", "isotope": "Si-29", "isotropic": -31.6, "principal_values": [-41.8, -27.0, -26.1]}], "localised_orbitals": [{"eV": 0.53, "spin": "down", "filling": 0.0, "share_on_the_near_atoms": 0.67, "largest_shares": {"Ge93": 0.36, "Si87": 0.06}}], "included_correction_for_periodic_images_eV": 0.0, "near_atoms_angstrom": {"H209": [0.0, 0.0, 0.0], "Si100": [1.14, 0.11, -0.96], "H106": [1.32, 1.57, -1.14], "O190": [-1.21, -2.32, -0.1], "Si92": [0.5, -1.2, -2.77], "Si105": [3.0, -0.8, 0.12], "Si131": [-2.54, -1.76, 0.62], "O196": [-3.13, -0.46, -0.16], "O192": [-1.56, 1.38, 2.44], "O204": [-2.11, -1.26, 2.1], "Si99": [-0.47, -2.88, -1.44], "O197": [-1.95, 2.73, 0.26], "O107": [-1.19, 2.34, -2.2], "O200": [2.58, -1.89, 1.3], "Si134": [-2.22, 0.03, 3.05], "O174": [3.64, 0.48, 0.93], "Si89": [-2.23, 1.32, -2.95], "Ge93": [3.46, 1.47, -2.69], "Ge82": [1.9, 2.82, -3.95], "Si101": [5.08, 2.65, -1.38], "Si87": [4.72, 0.13, -4.19]}}, "change of HSE06's formation energy in a cell of twice the area, eV": -0.08, "higher_forms_without_the_electronic_search": {"r²SCAN": [{"eV_higher": 0.06, "net_spin_moment_mu_B": 1, "new_bonds_angstrom": {"Si105–H209": 1.49}, "broken_bonds_angstrom": {"Ge103–Si105": 3.69}}, {"eV_higher": 0.22, "net_spin_moment_mu_B": 1, "new_bonds_angstrom": {"Si105–H209": 1.51}}, {"eV_higher": 0.29, "net_spin_moment_mu_B": 1, "new_bonds_angstrom": {"Si99–H209": 1.48}, "broken_bonds_angstrom": {"Ge91–Si99": 3.36}}, {"eV_higher": 0.48, "net_spin_moment_mu_B": 1, "new_bonds_angstrom": {"Si105–H209": 1.48}, "broken_bonds_angstrom": {"Si100–Si105": 3.19}}]}}, {"charge": "−1", "formation_energy_eV": {"HSE06": 1.47, "HISS": 1.76, "r²SCAN": 1.18}, "in_HSE06": {"net_spin_moment_mu_B": 0, "atoms": [{"atom": "H209", "bonds_angstrom": {"Si100": 1.504}, "iao_charge": -0.14}, {"atom": "Ge93", "bonds_angstrom": {"Si87": 2.39, "Si101": 2.413, "Ge82": 2.463}, "bond_angles_degrees": [97.9, 100.8, 105.5], "iao_charge": -0.35, "iao_charge_in_the_clean_stack": -0.16}, {"atom": "Si100", "bonds_angstrom": {"H106": 1.482, "H209": 1.504, "Si105": 2.314, "Si92": 2.34}, "bond_angles_degrees": [100.4, 101.3, 106.4, 108.8, 113.7, 123.6], "iao_charge": 0.17, "iao_charge_in_the_clean_stack": 0.06}], "new_bonds_angstrom": {"Si100–H209": 1.5}, "broken_bonds_angstrom": {"Ge93–Si100": 2.94}, "largest_move_of_a_host_atom_angstrom": {"within 5 Å": 0.83, "beyond": 0.17}, "included_correction_for_periodic_images_eV": 0.01, "near_atoms_angstrom": {"H209": [-0.06, -0.15, 0.02], "Si100": [1.1, 0.14, -0.9], "H106": [1.1, 1.62, -0.92], "O190": [-1.25, -2.37, -0.11], "Si92": [0.5, -1.17, -2.75], "Si105": [2.97, -0.79, 0.1], "Si131": [-2.55, -1.76, 0.59], "O196": [-3.13, -0.46, -0.18], "O192": [-1.58, 1.38, 2.42], "O204": [-2.12, -1.27, 2.08], "Si99": [-0.48, -2.88, -1.46], "O197": [-1.94, 2.76, 0.25], "O107": [-1.21, 2.36, -2.21], "O200": [2.61, -1.88, 1.31], "Si134": [-2.24, 0.03, 3.02], "O174": [3.66, 0.47, 0.94], "Si89": [-2.23, 1.33, -2.97], "Ge93": [3.32, 1.23, -2.49], "Ge82": [1.98, 2.76, -3.87], "Si101": [5.01, 2.6, -1.46], "Si87": [4.7, 0.2, -4.15]}}, "change of HSE06's formation energy in a cell of twice the area, eV": 0.02, "higher_forms_without_the_electronic_search": {"HSE06": [{"eV_higher": 0.25, "net_spin_moment_mu_B": 0, "new_bonds_angstrom": {"H106–H209": 0.74}, "broken_bonds_angstrom": {"Si100–H106": 2.7}}], "r²SCAN": [{"eV_higher": 0.04, "net_spin_moment_mu_B": 0, "new_bonds_angstrom": {"Si105–H209": 1.5}, "broken_bonds_angstrom": {"Ge103–Si105": 3.31}}, {"eV_higher": 0.19, "net_spin_moment_mu_B": 0, "new_bonds_angstrom": {"H106–H209": 0.74}, "broken_bonds_angstrom": {"Si100–H106": 2.74}}, {"eV_higher": 0.33, "net_spin_moment_mu_B": 0, "new_bonds_angstrom": {"Si99–H209": 1.49}, "broken_bonds_angstrom": {"Ge91–Si99": 2.92}}, {"eV_higher": 0.6, "net_spin_moment_mu_B": 0, "new_bonds_angstrom": {"Ge82–H106": 1.65, "Si100–H209": 1.49}, "broken_bonds_angstrom": {"Si100–H106": 2.18}}, {"eV_higher": 0.98, "net_spin_moment_mu_B": 0, "new_bonds_angstrom": {"Ge82–Si100": 2.52, "Si105–H209": 1.47}, "broken_bonds_angstrom": {"Si100–Si105": 3.4}}]}}], "agreement_of_the_functionals": {"formation_energies_of_one_sign": "3 of 3"}, "run_times": ["r²SCAN relaxation in our DFT code, 31 runs (208 to 209 atoms): 57 to 651 s each on 16 vCPUs (AMD EPYC, AMD EPYC 9755, Intel Xeon, Intel Xeon 6975P-C).", "search of the defect's forms with the learned potential PET-MAD, 2 runs (209 atoms): 376 to 382 s each on 16 vCPUs (AMD EPYC).", "r²SCAN single point with a search for lower states in our DFT code, 6 runs (208 to 209 atoms): 113 to 649 s each on 16 vCPUs (AMD EPYC, Intel Xeon).", "r²SCAN rough single points on the proposed forms in our DFT code, 4 runs (209 atoms): 99 to 203 s each on 16 vCPUs (Intel Xeon, Intel Xeon 6975P-C).", "relaxations with a learned potential, and not DFT, 6 runs (209 atoms): 6 to 10 s each on one shared H100.", "HSE06 relaxation in our DFT code, 6 runs (208 to 209 atoms): 292 to 699 s each on 16 vCPUs (AMD EPYC, AMD EPYC 9755, Intel Xeon).", "HSE06 single point with a search for lower states in our DFT code (208 atoms): 31 s on one H200.", "HSE06 single point with a search for lower states in our DFT code, 3 runs (209 atoms): 586 to 1,134 s each on 32 vCPUs (AMD EPYC, AMD EPYC 9755).", "HSE06 single point with a search for lower states in our DFT code (209 atoms): 33 s on one H100.", "HISS single point with a search for lower states in our DFT code, 3 runs (209 atoms): 647 to 1,095 s each on 32 vCPUs (AMD EPYC, Intel Xeon).", "HISS single point with a search for lower states in our DFT code (208 atoms): 64 s on one H100.", "TASK single point with a search for lower states in our DFT code, 4 runs (208 to 209 atoms): 99 to 192 s each on 16 vCPUs (AMD EPYC).", "HSE06 relaxation in our DFT code (416 atoms): 37 s on one H200.", "HSE06 relaxation in our DFT code, 3 runs (417 atoms): 36 to 78 s each on one H100."]}